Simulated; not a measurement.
{"case": "In in place of Si at the interface of C54-TiSi₂(010) on Si(001)", "method": "The results below are calculated by density functional theory, and not measured. Each follows the name of its functional. The learned potential PET-MAD relaxed 264 starting structures. From its lowest and displacements of the best, r²SCAN in our DFT code (PAW, 500 eV, Gaussian smearing of 0.1 eV) relaxed 22 to 0.02 eV/Å on a shifted 3×3 k-mesh, and gave the listed sites' values on 5×5. The slab has a dipole correction. Its two ends are held, at the distance that PET-MAD's relaxation or else the clean cell gave, unless r²SCAN's stress across it was over 0.3 GPa and so reset that. HSE06, also in our DFT code, ran on the whole cell at r²SCAN's structures. Its value is its difference from r²SCAN on 3×3, added to r²SCAN's. Taking that on 2×2 instead moves the energies and shifts that are given by up to 0.04 eV. For 4 of HSE06's sites our DFT code warned that a state with a gap or unpaired electrons might lie lower, which wasn't pursued. Band edges are the bulk crystal's in the same functional, placed in the cell by the potential at its atoms. For the lower density, only each region's lowest site, and any undistorted rival of a distorted one, were relaxed again by r²SCAN in a wider cell, with spin where they had it and values on 3×3. The meshes leave a change of under about 0.03 eV between the densities unresolved. A site has spin only where a moment is given. Nothing has spin–orbit coupling.", "check_against_measurements": "This method failed its check against measurements: r²SCAN missed 14 segregation and partition energies at silicides and germanides by 0.46 eV (root mean square), against 0.28 eV for guessing zero, though nearly all of those rest on one study each and about half weren't at equilibrium. Its shifts at the lowest site missed 22 measured changes in the effective barrier, mostly at unknown densities of dopant, by 0.26 eV, against 0.29 eV for guessing no change, and had the right sign for only 11 of the 15 that were 0.1 eV or more. No measurement tested the segregation energy from the semiconductor's interior, which site is lowest, the barriers themselves, or any value in HSE06 or at the lower density.", "numerical_checks": "In 24 cases at contacts, r²SCAN single points in VASP came within 0.08 eV of our DFT code's for one segregation energy each and any shift, and a finer k-mesh moved those by up to 0.04 eV. A longer search found no lower site for that energy but for a form of Se in Si that only a dense sheet can take. A slab thinner by a fifth moved four dopants' energies at one contact by up to 0.07 eV from the semiconductor's interior and 0.13 eV from the metal's.", "limits": "This is one ordered interface at 0 K, with one dopant atom in each cell. It has no steps, dislocations, vacancies, clusters or second phases, which can dominate a real sample, and nothing tests whether so much of the dopant would dissolve.", "interface": "Calculated figures here are r²SCAN's, unless another method is named. C54-TiSi₂ (space group Fddd, with a = 8.23, b = 4.78 and c = 8.52 Å before straining) is laid with its (010) face on Si(001), and its [1 0 0] direction along the semiconductor's [3 1 0]. The semiconductor has r²SCAN's own lattice, and the contact is strained to fit it, by +4.6% along that direction and +1.0% across it. That leaves it under a mean tension of 5.6 GPa, which a relaxed film lacks. That stress lowers a dopant's energy inside the contact by about 0.17 eV for each 5 Å³ that it adds, and does the opposite for one that shrinks the crystal. This orientation was picked because it fits a small cell, and needn't be the one in which a real film grows. The Si ends in a plane of 5 Si, with 1 bond between those atoms. The next plane has 1 Ti, and the one over it 4 Si and 2 Ti. The bonds from the semiconductor to the contact, up to 1.2 times the sum of the covalent radii, are 18 Si–Ti of 2.52 to 3.15 Å and 6 Si–Si of 2.41 to 2.45 Å. The slab has 29 Å of the semiconductor under 17 Å of the contact. The contact's far face is held on the strained crystal's sites, and is bare. The clean slab is calculated without spin, though r²SCAN would give that face moments of up to 0.5 μB an atom. Hydrogen closes every bond of the semiconductor's far face. The learned potential PET-MAD searched over where each crystal ends and how the two lie, with single atoms of Ti and Si added or removed, and r²SCAN relaxed 10 of its lowest structures. The lowest of those was taken. Short anneals with that potential then found no lower arrangement of the same atoms. The search may have missed a lower structure, and kept only abrupt ones, so any mixing or further reaction of the two crystals is left out. The structure wasn't compared with a measured one.", "definitions": "The segregation energy is that of the cell with In on the lowest site found at the interface, less that with it on the lowest found in one side's interior, both in place of Si. It is negative where the dopant prefers the interface, which reaches from about 3.4 Å under the boundary to 4.2 Å over it. The boundary is the height at which Si, below, meets C54-TiSi₂. The energies in sites count from that lowest site at the interface. Every cell is neutral and has one dopant, so in an interior too the dopants form a sheet. Its carriers can pass to the other side, 1 to 2 nm away, so that reference isn't a bulk crystal's at a set Fermi level. The shift is the doped cell's barrier for electrons less the clean cell's, from the electrostatic potential at the deep atoms of each side, so that it includes any band bending in the first 1 to 2 nm. The barrier for holes changes by as much the other way. A barrier lies between the Fermi level and a band edge of bulk Si, and is negative where the Fermi level is in that band. In was also tried in place of Ti or as an interstitial, with DFT only where the potential put that near the lowest. Sites that replace different atoms are compared at the chemical potentials that the crystals Si and TiSi₂ set.", "warnings": ["In r²SCAN the fit leaves C54-TiSi₂ under a mean tension of 5.6 GPa, which can move a misfitting dopant's energy there by tenths of an eV from a relaxed film's.", "Some of these results are doubtful; see the notes after them."], "dopant_density_in_1e14_per_cm2": 1.35, "segregation_energy_eV": {"from the interior of Si": {"r2SCAN": -1.61, "HSE06": -1.8}, "from the interior of C54-TiSi₂": {"r2SCAN": -1.45, "HSE06": -1.55}}, "electron_barrier_shift_eV": {"r2SCAN": 0.02, "HSE06": 0.03}, "lowest_site_at_the_interface": {"relaxed_in": "r2SCAN", "place": "the first atomic layer of Si", "sort": "in place of Si", "height_over_the_boundary_A": 0.1, "neighbours": "6 Si at 2.60 to 2.93 Å and 2 Ti at 3.21 to 3.24 Å", "replaces_atom": 105}, "partition_energy_eV": {"inside C54-TiSi₂ less inside Si": {"r2SCAN": -0.16, "HSE06": -0.25}}, "barriers_eV": {"r2SCAN": {"clean": {"for electrons": 0.27, "for holes": 0.51}, "doped": {"for electrons": 0.29, "for holes": 0.49}}, "HSE06": {"clean": {"for electrons": 0.38, "for holes": 0.77}, "doped": {"for electrons": 0.41, "for holes": 0.74}}}, "at_a_lower_density_in_r2SCAN": {"dopant_density_in_1e14_per_cm2": 0.67, "segregation_energy_eV": {"from the interior of Si": -1.56, "from the interior of C54-TiSi₂": -1.41}, "electron_barrier_shift_eV": 0.01, "neighbours_at_the_interface": "6 Si at 2.60 to 2.92 Å and 2 Ti at 3.21 to 3.22 Å"}, "sites": [{"relaxed_in": "r2SCAN", "place": "the interior of Si", "sort": "in place of Si", "height_over_the_boundary_A": -15.0, "neighbours": "4 Si at 2.53 Å", "replaces_atom": 53, "counts_as_the_interface": false, "energy_eV": {"r2SCAN": 1.61, "HSE06": 1.8}, "raises_the_upper_ends_levels_against_the_lowers_by_eV": {"r2SCAN": -0.53}}, {"relaxed_in": "r2SCAN", "place": "the seventh atomic layer of Si", "sort": "in place of Si", "height_over_the_boundary_A": -8.2, "neighbours": "4 Si at 2.53 Å", "replaces_atom": 94, "counts_as_the_interface": false, "energy_eV": {"r2SCAN": 1.4}, "raises_the_upper_ends_levels_against_the_lowers_by_eV": {"r2SCAN": -0.51}}, {"relaxed_in": "r2SCAN", "place": "the third atomic layer of Si", "sort": "in place of Si", "height_over_the_boundary_A": -2.7, "neighbours": "4 Si at 2.53 to 2.59 Å", "replaces_atom": 118, "counts_as_the_interface": true, "energy_eV": {"r2SCAN": 0.64, "HSE06": 0.63}, "electron_barrier_shift_eV": {"r2SCAN": 0.25, "HSE06": 0.31}}, {"relaxed_in": "r2SCAN", "place": "the second atomic layer of Si", "sort": "in place of Si", "height_over_the_boundary_A": -1.4, "neighbours": "4 Si at 2.49 to 2.70 Å and 1 Ti at 2.77 Å", "replaces_atom": 99, "counts_as_the_interface": true, "energy_eV": {"r2SCAN": 0.34}, "electron_barrier_shift_eV": {"r2SCAN": 0.09}}, {"relaxed_in": "r2SCAN", "place": "the second atomic layer of Si", "sort": "in place of Si", "height_over_the_boundary_A": -1.3, "neighbours": "4 Si at 2.55 to 2.67 Å and 1 Ti at 3.05 Å", "replaces_atom": 109, "counts_as_the_interface": true, "energy_eV": {"r2SCAN": 0.16}, "electron_barrier_shift_eV": {"r2SCAN": 0.12}}, {"relaxed_in": "r2SCAN", "place": "the first atomic layer of Si", "sort": "in place of Si", "height_over_the_boundary_A": -0.4, "neighbours": "5 Si at 2.59 to 3.31 Å and 3 Ti at 2.81 to 3.36 Å", "replaces_atom": 100, "counts_as_the_interface": true, "energy_eV": {"r2SCAN": 0.44}, "electron_barrier_shift_eV": {"r2SCAN": 0.01}}, {"relaxed_in": "r2SCAN", "place": "the first atomic layer of Si", "sort": "in place of Si", "height_over_the_boundary_A": 0.1, "neighbours": "6 Si at 2.60 to 2.93 Å and 2 Ti at 3.21 to 3.24 Å", "replaces_atom": 105, "counts_as_the_interface": true, "energy_eV": {"r2SCAN": 0.0, "HSE06": 0.0}, "electron_barrier_shift_eV": {"r2SCAN": 0.02, "HSE06": 0.03}}, {"relaxed_in": "r2SCAN", "place": "the interior of C54-TiSi₂", "sort": "in place of Si", "height_over_the_boundary_A": 7.2, "neighbours": "5 Si at 2.66 to 2.89 Å and 5 Ti at 2.68 to 2.96 Å", "replaces_atom": 153, "counts_as_the_interface": false, "energy_eV": {"r2SCAN": 1.45, "HSE06": 1.55}}, {"relaxed_in": "r2SCAN", "place": "the interior of C54-TiSi₂", "sort": "in place of Si", "height_over_the_boundary_A": 7.2, "neighbours": "5 Si at 2.64 to 2.89 Å and 5 Ti at 2.67 to 2.96 Å", "replaces_atom": 180, "counts_as_the_interface": false, "energy_eV": {"r2SCAN": 1.49}}], "change_in_an_electrons_potential_energy": {"about": "In r²SCAN, with the dopant on that lowest site: the median over the other atoms in slices of 4 Å, against the deep atoms of Si.", "height_over_the_boundary_A": [-29, -26, -22, -18, -14, -10, -6, -2, 2, 6, 10, 14, 17], "eV": [0.0, 0.0, 0.0, 0.0, 0.0, 0.0, 0.01, 0.02, -0.01, -0.01, -0.02, -0.02, -0.02]}, "structures": {"about": "Cartesian positions in Å, both relaxed in r²SCAN. The doped one has the lowest site at the interface, and began from PET-MAD's relaxed structure. Atoms count from 1.", "cell": [[3.8496, 7.6993, 0.0], [-7.6993, 3.8496, 0.0], [0.0, 0.0, 59.586]], "boundary_z": 36.43, "held_atoms": [1, 2, 9, 10, 17, 18, 25, 26, 33, 34, 41, 42, 43, 44, 45, 46, 47, 48, 49, 50, 173, 174, 175, 176, 177, 178, 200, 201, 202, 203, 204, 205], "clean": ["Si -3.531 3.839 7.873", "Si -3.879 5.763 9.159", "Si -1.948 1.913 10.519", "Si -1.911 3.838 11.879", "Si -3.836 11.537 13.239", "Si 0.011 1.913 14.600", "Si -1.914 9.612 15.961", "Si -5.763 3.837 17.322", "Si -3.531 7.689 7.875", "Si -3.879 9.614 9.160", "Si -1.949 5.763 10.519", "Si -1.911 7.688 11.878", "Si 0.014 3.838 13.239", "Si 0.011 5.762 14.600", "Si -5.763 5.762 15.961", "Si -5.763 7.687 17.322", "Si -7.380 3.839 7.875", "Si -0.028 1.913 9.161", "Si -1.948 9.613 10.519", "Si -5.760 3.838 11.879", "Si 0.014 7.687 13.239", "Si 0.011 9.612 14.600", "Si 1.936 5.762 15.961", "Si 1.936 7.686 17.322", "Si 0.321 3.838 7.875", "Si -0.029 5.763 9.159", "Si -5.798 5.763 10.520", "Si -5.761 7.688 11.879", "Si -3.836 3.838 13.240", "Si -3.839 5.763 14.600", "Si -1.914 1.912 15.961", "Si -1.913 3.837 17.321", "Si 0.317 7.688 7.872", "Si -0.027 9.613 9.159", "Si 1.900 5.764 10.519", "Si 1.938 7.688 11.879", "Si -3.836 7.688 13.239", "Si -3.838 9.612 14.600", "Si -1.914 5.762 15.961", "Si -1.913 7.687 17.322", "H -2.058 3.840 7.670", "H -4.098 3.837 6.500", "H -4.095 7.688 6.501", "H -2.058 7.689 7.674", "H -5.907 3.838 7.671", "H 3.602 7.690 6.502", "H -0.246 3.837 6.502", "H 1.794 3.838 7.672", "H 1.790 7.686 7.668", "H -0.251 7.690 6.500", "Si 0.012 7.686 18.684", "Si 0.012 9.612 20.044", "Si 1.936 5.760 21.405", "Si 1.936 7.684 22.766", "Si -3.835 7.686 24.127", "Si -3.837 9.610 25.489", "Si -1.905 5.751 26.850", "Si -1.908 7.671 28.208", "Si 0.021 3.839 29.586", "Si -3.837 3.837 18.683", "Si -3.837 5.761 20.044", "Si -1.913 1.911 21.406", "Si -1.912 3.836 22.767", "Si -3.840 11.534 24.127", "Si 0.008 1.909 25.487", "Si -1.916 9.605 26.854", "Si -5.755 3.841 28.201", "Si 0.012 7.683 29.579", "Si -3.838 7.686 18.683", "Si -3.838 9.611 20.044", "Si -1.913 5.761 21.406", "Si -1.911 7.687 22.766", "Si 0.015 3.834 24.127", "Si 0.018 5.758 25.489", "Si -5.761 5.760 26.838", "Si -5.768 7.680 28.202", "Si -3.844 3.828 29.583", "Si -3.838 11.536 18.683", "Si 0.012 1.912 20.044", "Si -1.912 9.611 21.405", "Si -5.764 3.837 22.766", "Si 0.012 7.685 24.130", "Si 0.008 9.612 25.489", "Si 1.941 5.765 26.854", "Si 1.934 7.698 28.210", "Si -3.843 7.651 29.551", "Si 0.011 3.836 18.683", "Si 0.012 5.761 20.044", "Si -5.762 5.761 21.404", "Si -5.760 7.684 22.766", "Si -3.839 3.836 24.126", "Si -3.831 5.761 25.487", "Si -1.919 1.918 26.850", "Si -1.911 3.834 28.227", "Si -7.679 3.871 29.552", "Si 0.011 5.763 30.950", "Si -5.757 5.755 32.384", "Si -5.655 7.774 33.661", "Si -3.944 3.662 35.020", "Si -4.582 5.644 36.228", "Si 0.014 9.603 30.949", "Si 1.999 5.780 32.226", "Si 2.007 7.657 33.621", "Si -3.801 7.712 35.158", "Si -3.839 9.612 36.748", "Si -3.857 5.744 30.957", "Si -1.898 1.907 32.310", "Si -1.922 3.835 33.662", "Si 3.833 7.658 35.160", "Si 0.685 2.072 36.230", "Si -3.834 9.611 30.833", "Si -1.931 5.760 32.307", "Si -1.978 7.708 33.617", "Si 0.112 4.029 34.951", "Si -0.353 5.997 36.362", "Si 0.034 1.926 30.965", "Si -1.970 9.592 32.232", "Si -5.851 3.742 33.677", "Si 0.014 7.683 34.804", "Si 0.394 9.356 36.374", "Ti -2.752 6.849 37.665", "Ti -5.762 5.777 38.760", "Si 1.625 6.012 37.725", "Si -0.051 3.373 38.125", "Si -2.544 2.439 38.929", "Si -1.269 5.300 38.936", "Ti -4.808 2.893 40.024", "Ti -3.836 9.631 41.186", "Si -0.351 2.052 40.127", "Si 2.253 7.442 40.070", "Si -0.561 6.504 41.273", "Si 0.587 8.920 41.274", "Ti -2.869 6.760 42.425", "Si 1.619 6.043 42.448", "Si 0.325 3.584 42.434", "Ti -1.080 0.867 37.678", "Ti 0.019 7.718 38.804", "Si -3.754 4.366 38.090", "Si -1.603 9.394 37.723", "Si -4.512 8.205 38.916", "Si -3.165 11.054 38.918", "Ti 0.992 4.835 40.039", "Ti -1.911 3.861 41.201", "Si -2.228 7.977 40.060", "Si -3.476 5.657 40.122", "Si -6.337 4.548 41.267", "Si -5.185 7.016 41.266", "Ti -0.953 0.960 42.428", "Si -4.145 4.136 42.434", "Si -1.593 9.377 42.445", "Ti -1.884 3.823 36.472", "Ti -5.761 5.784 43.600", "Si -2.524 2.618 43.611", "Si -1.297 5.104 43.611", "Ti -4.798 2.901 44.789", "Ti -3.836 9.634 45.983", "Si -0.323 2.212 44.799", "Si 2.271 7.431 44.808", "Si -0.603 6.457 45.992", "Si 0.631 8.962 45.993", "Ti -2.872 6.744 47.177", "Ti -5.760 5.784 48.353", "Si 1.600 6.068 47.183", "Si 0.354 3.576 47.178", "Si -2.526 2.635 48.361", "Si -1.295 5.084 48.361", "Ti -4.799 2.898 49.555", "Ti -3.835 9.633 50.735", "Si -0.326 2.189 49.562", "Si 2.277 7.450 49.563", "Si -0.602 6.476 50.767", "Si 0.631 8.942 50.768", "Ti -2.873 6.745 51.897", "Ti -5.760 5.783 53.086", "Si 1.596 6.060 51.897", "Si 0.357 3.582 51.898", "Si -2.529 2.619 53.086", "Si -1.290 5.097 53.085", "Ti 0.013 7.712 43.602", "Si -4.449 8.388 43.618", "Si -3.224 10.879 43.618", "Ti 0.976 4.818 44.790", "Ti -1.911 3.860 45.987", "Si -2.244 7.988 44.808", "Si -3.498 5.507 44.798", "Si -6.380 4.536 45.990", "Si -5.141 7.033 45.989", "Ti -0.950 0.975 47.177", "Ti 0.014 7.709 48.352", "Si -4.176 4.143 47.178", "Si -1.573 9.350 47.183", "Si -4.449 8.405 48.363", "Si -3.222 10.862 48.363", "Ti 0.977 4.819 49.555", "Ti -1.911 3.859 50.736", "Si -2.249 7.967 49.563", "Si -3.495 5.529 49.562", "Si -6.375 4.555 50.769", "Si -5.145 7.012 50.770", "Ti -0.948 0.971 51.897", "Ti 0.014 7.708 53.086", "Si -4.179 4.135 51.897", "Si -1.568 9.356 51.898", "Si -4.454 8.393 53.086", "Si -3.215 10.872 53.085"], "doped": ["Si -3.531 3.839 7.723", "Si -3.879 5.763 9.009", "Si -1.948 1.913 10.370", "Si -1.911 3.837 11.730", "Si -3.836 11.536 13.092", "Si 0.011 1.912 14.454", "Si -1.914 9.610 15.816", "Si -5.763 3.836 17.178", "Si -3.531 7.689 7.725", "Si -3.879 9.614 9.010", "Si -1.949 5.762 10.369", "Si -1.912 7.687 11.730", "Si 0.013 3.837 13.092", "Si 0.011 5.761 14.454", "Si -5.764 5.761 15.816", "Si -5.763 7.685 17.178", "Si -7.380 3.839 7.724", "Si -0.028 1.913 9.010", "Si -1.948 9.612 10.369", "Si -5.761 3.837 11.731", "Si 0.013 7.686 13.092", "Si 0.011 9.611 14.454", "Si 1.935 5.761 15.816", "Si 1.936 7.685 17.178", "Si 0.321 3.838 7.725", "Si -0.029 5.763 9.008", "Si -5.798 5.762 10.371", "Si -5.761 7.687 11.730", "Si -3.836 3.837 13.092", "Si -3.839 5.762 14.453", "Si -1.914 1.911 15.815", "Si -1.913 3.836 17.177", "Si 0.317 7.688 7.722", "Si -0.027 9.613 9.009", "Si 1.900 5.763 10.370", "Si 1.938 7.687 11.731", "Si -3.836 7.687 13.092", "Si -3.839 9.611 14.454", "Si -1.914 5.761 15.815", "Si -1.913 7.685 17.178", "H -2.058 3.840 7.520", "H -4.098 3.837 6.350", "H -4.095 7.688 6.351", "H -2.058 7.689 7.524", "H -5.907 3.838 7.521", "H 3.602 7.690 6.352", "H -0.246 3.837 6.352", "H 1.794 3.838 7.521", "H 1.790 7.686 7.517", "H -0.251 7.690 6.350", "Si 0.012 7.685 18.540", "Si 0.012 9.610 19.902", "Si 1.936 5.758 21.264", "Si 1.935 7.682 22.626", "Si -3.835 7.683 23.987", "Si -3.837 9.607 25.351", "Si -1.906 5.748 26.715", "Si -1.905 7.671 28.073", "Si 0.029 3.829 29.444", "Si -3.838 3.835 18.539", "Si -3.838 5.760 19.901", "Si -1.913 1.908 21.264", "Si -1.913 3.834 22.625", "Si -3.840 11.532 23.988", "Si 0.006 1.908 25.347", "Si -1.915 9.604 26.715", "Si -5.762 3.841 28.061", "Si 0.012 7.679 29.450", "Si -3.838 7.685 18.540", "Si -3.838 9.609 19.902", "Si -1.913 5.759 21.264", "Si -1.911 7.685 22.626", "Si 0.013 3.833 23.986", "Si 0.016 5.755 25.351", "Si -5.762 5.757 26.695", "Si -5.762 7.674 28.062", "Si -3.853 3.832 29.441", "Si -3.838 11.534 18.540", "Si 0.011 1.910 19.901", "Si -1.913 9.609 21.264", "Si -5.764 3.835 22.626", "Si 0.012 7.683 23.991", "Si 0.009 9.610 25.351", "Si 1.940 5.760 26.716", "Si 1.931 7.691 28.075", "Si -3.838 7.655 29.417", "Si 0.011 3.835 18.539", "Si 0.011 5.759 19.902", "Si -5.763 5.759 21.262", "Si -5.761 7.682 22.626", "Si -3.838 3.833 23.986", "Si -3.831 5.757 25.347", "Si -1.918 1.914 26.715", "Si -1.911 3.831 28.092", "Si -7.684 3.860 29.419", "Si 0.029 5.747 30.813", "Si -5.755 5.753 32.222", "Si -5.677 7.748 33.526", "Si -3.943 3.617 34.928", "Si -4.566 5.577 36.175", "Si -0.005 9.611 30.809", "Si 2.001 5.782 32.119", "Si 1.967 7.701 33.477", "Si -3.793 7.497 34.941", "In -3.845 9.621 36.462", "Si -3.845 5.747 30.817", "Si -1.921 1.929 32.161", "Si -1.921 3.828 33.564", "Si 3.825 7.872 34.926", "Si 0.679 2.118 36.174", "Si -3.835 9.607 30.717", "Si -1.908 5.729 32.163", "Si -1.940 7.658 33.479", "Si 0.108 4.050 34.865", "Si -0.356 5.997 36.319", "Si 0.024 1.916 30.824", "Si -1.973 9.578 32.123", "Si -5.828 3.759 33.534", "Si 0.014 7.679 34.746", "Si 0.400 9.341 36.339", "Ti -2.752 6.836 37.638", "Ti -5.763 5.779 38.723", "Si 1.559 6.036 37.768", "Si -0.058 3.386 38.095", "Si -2.542 2.430 38.920", "Si -1.266 5.322 38.930", "Ti -4.782 2.908 40.035", "Ti -3.837 9.634 41.189", "Si -0.345 2.064 40.107", "Si 2.269 7.434 40.051", "Si -0.575 6.514 41.267", "Si 0.599 8.916 41.268", "Ti -2.876 6.765 42.419", "Si 1.612 6.045 42.439", "Si 0.320 3.587 42.434", "Ti -1.083 0.878 37.649", "Ti 0.021 7.726 38.836", "Si -3.738 4.366 38.082", "Si -1.549 9.368 37.766", "Si -4.552 8.198 38.906", "Si -3.129 11.066 38.909", "Ti 0.962 4.823 40.051", "Ti -1.913 3.865 41.194", "Si -2.245 7.989 40.038", "Si -3.480 5.660 40.107", "Si -6.339 4.548 41.256", "Si -5.186 7.022 41.258", "Ti -0.949 0.960 42.421", "Si -4.144 4.138 42.433", "Si -1.589 9.379 42.437", "Ti -1.891 3.828 36.416", "Ti -5.762 5.786 43.596", "Si -2.520 2.619 43.608", "Si -1.303 5.108 43.608", "Ti -4.797 2.903 44.784", "Ti -3.837 9.636 45.981", "Si -0.324 2.211 44.798", "Si 2.272 7.432 44.804", "Si -0.605 6.460 45.991", "Si 0.631 8.963 45.992", "Ti -2.873 6.746 47.175", "Ti -5.761 5.786 48.351", "Si 1.598 6.068 47.181", "Si 0.353 3.577 47.177", "Si -2.526 2.636 48.361", "Si -1.297 5.086 48.361", "Ti -4.800 2.898 49.553", "Ti -3.835 9.635 50.734", "Si -0.326 2.191 49.561", "Si 2.277 7.451 49.562", "Si -0.603 6.477 50.766", "Si 0.631 8.943 50.767", "Ti -2.873 6.745 51.897", "Ti -5.760 5.783 53.086", "Si 1.596 6.060 51.897", "Si 0.357 3.582 51.898", "Si -2.529 2.619 53.086", "Si -1.290 5.097 53.085", "Ti 0.012 7.715 43.602", "Si -4.451 8.394 43.613", "Si -3.224 10.877 43.613", "Ti 0.973 4.819 44.785", "Ti -1.912 3.862 45.984", "Si -2.246 7.991 44.803", "Si -3.500 5.511 44.797", "Si -6.380 4.538 45.987", "Si -5.142 7.034 45.987", "Ti -0.950 0.975 47.175", "Ti 0.013 7.711 48.351", "Si -4.176 4.145 47.177", "Si -1.573 9.352 47.181", "Si -4.449 8.407 48.362", "Si -3.223 10.863 48.361", "Ti 0.977 4.820 49.554", "Ti -1.911 3.860 50.735", "Si -2.250 7.968 49.562", "Si -3.496 5.529 49.561", "Si -6.376 4.556 50.768", "Si -5.145 7.013 50.769", "Ti -0.948 0.971 51.897", "Ti 0.014 7.708 53.086", "Si -4.179 4.135 51.897", "Si -1.568 9.356 51.898", "Si -4.454 8.393 53.086", "Si -3.215 10.872 53.085"]}, "notes_on_the_results": {"warnings": ["In r²SCAN a site about halfway to the interior of Si differs from the like site there by −0.21 eV, so that reference depends on its depth or its neighbours."]}, "run_times": ["r²SCAN relaxation in our DFT code, 23 runs (205 atoms): 256 to 771 s each on 16 vCPUs (AMD EPYC).", "search of the dopant's sites with the learned potential PET-MAD (205 atoms): 728 s on 16 vCPUs (AMD EPYC).", "r²SCAN single point in our DFT code, 20 runs (205 atoms): 75 to 584 s each on 16 vCPUs (AMD EPYC).", "run in our DFT code that needed a larger machine, 3 runs (205 atoms): 591 to 679 s each on 16 vCPUs (AMD EPYC).", "r²SCAN single point in our DFT code, 7 runs (205 to 410 atoms): 261 to 532 s each on 32 vCPUs (AMD EPYC).", "HSE06 single point in our DFT code, 10 runs (205 atoms): 203 to 564 s each on 32 vCPUs (AMD EPYC).", "r²SCAN relaxation in our DFT code, 4 runs (410 atoms): 339 to 443 s each on 32 vCPUs (AMD EPYC).", "r²SCAN band edges of a bulk crystal in our DFT code, 2 runs (2 atoms): 5 s each on 16 vCPUs (AMD EPYC).", "HSE06 band edges of a bulk crystal in our DFT code (2 atoms): 7 s on 16 vCPUs (AMD EPYC)."]}